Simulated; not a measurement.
{"formula": "C13H16O4", "space_group": "P2_1", "property": "effective masses", "method": {"name": "r²SCAN+rVV10 without spin–orbit coupling or phonons, as the bare bands' conductivity masses, averaged over each edge's carriers at 300 K", "program": "The DFT code and BoltzTraP2 26.3.1"}, "notes": ["A carrier's mass is the harmonic mean over directions.", "The distance to the next band is the least at one k-point, among the states within 0.1 eV of the edge.", "A density-of-states mass gives the effective density of states at 300 K, and can lie under the conductivity mass where a band isn't parabolic.", "Values are capped at 50 mₑ. A heavier mass is only rough, and the interpolation's noise can make it far too light.", "Coordinates of k are in the reciprocal axes of the conventional cell.", "The remaining notes are on the crystal's structure and ground state.", "In a crystal of molecules, the gap in r²SCAN+rVV10 was typically 35 to 45% narrower than by G₀W₀ in our tests."], "caution": "Some of these results are doubtful; see the notes after them.", "values": {"electron_mass_mₑ": 10, "electron_masses_by_direction_mₑ": {"along a": 6.0, "along b": 8.4, "normal to the ab plane": "over 50"}, "electron_density_of_states_mass_mₑ": 7.9, "effective_density_of_conduction_states_at_300_K_per_cm3": 5.6e+20, "conduction_bottom_at": "zone-boundary point k = (0.5, 0, −0.5)", "distance_to_the_next_conduction_band_eV": 0.04, "hole_mass_mₑ": 12, "hole_masses_by_direction_mₑ": {"along b": 5.2, "at 26° from a": 23, "at 3° from [101]": "over 50"}, "hole_density_of_states_mass_mₑ": 16, "effective_density_of_valence_states_at_300_K_per_cm3": 1.6e+21, "valence_top_at": "zone-boundary point k = (0.5, 0.5, −0.5)", "distance_to_the_next_valence_band_eV": 0.0}, "structure": {"cell": {"a": 7.689, "b": 6.241, "c": 11.865, "beta": 95.84}, "sites": [["C", "2a", 0.0103, 0, 0.2803], ["C", "2a", 0.0348, 0.7123, 0.7821], ["C", "2a", 0.1204, 0.3167, 0.1677], ["C", "2a", 0.1308, 0.2444, 0.048], ["C", "2a", 0.1475, 0.3809, 0.6905], ["C", "2a", 0.2101, 0.6044, 0.5208], ["C", "2a", 0.2403, 0.4233, 0.6039], ["C", "2a", 0.2686, 0.8501, 0.6853], ["C", "2a", 0.2491, 0.1185, 0.006], ["C", "2a", 0.2804, 0.8639, 0.2301], ["C", "2a", 0.3096, 0.8068, 0.5666], ["C", "2a", 0.3681, 0.803, 0.1284], ["C", "2a", 0.4079, 0.0148, 0.0668], ["H", "2a", 0.0235, 0.3014, 0.9887], ["H", "2a", 0.0712, 0.6427, 0.5044], ["H", "2a", 0.0979, 0.0397, 0.3558], ["H", "2a", 0.0938, 0.4888, 0.1673], ["H", "2a", 0.1436, 0.6913, 0.8481], ["H", "2a", 0.1907, 0.2541, 0.7494], ["H", "2a", 0.2421, 0.2899, 0.2222], ["H", "2a", 0.2275, 0.0808, 0.9161], ["H", "2a", 0.2568, 0.562, 0.4397], ["H", "2a", 0.272, 0.9441, 0.5123], ["H", "2a", 0.2854, 0.6987, 0.0719], ["H", "2a", 0.3581, 0.3297, 0.5984], ["H", "2a", 0.4508, 0.7864, 0.5687], ["H", "2a", 0.4759, 0.1227, 0.1291], ["H", "2a", 0.4901, 0.721, 0.1561], ["H", "2a", 0.4988, 0.9736, 0.0053], ["O", "2a", 0.0931, 0.8439, 0.693], ["O", "2a", 0.1045, 0.8701, 0.2067], ["O", "2a", 0.3554, 0.9195, 0.3199], ["O", "2a", 0.3738, 0.8825, 0.7662]], "relaxed_in": "r²SCAN+rVV10", "starting_structure": "a measured one from the Crystallography Open Database"}, "ground_state": {"method": "r²SCAN+rVV10", "program": "dft", "energy_above_hull_meV_per_atom": 209, "magnetic_order": "none"}, "notes_on_the_results": {"notes": ["Electrons, whose edge lies at the zone-boundary point k = (0.5, 0, −0.5): 6.01 mₑ along a, 8.38 along b and 100 normal to the ab plane, with a harmonic mean of 10.1. Their density-of-states mass, with all bands and valleys, is 7.91 mₑ. At the edge's own wavevector, the next band lies 0.18 eV higher. Among the states within 0.1 eV of the edge, that vertical distance falls to about 0.04 eV.", "Holes, whose edge lies at the zone-boundary point k = (0.5, 0.5, −0.5): 5.17 mₑ along b, 23.1 at 26° from a and 100 at 3° from [101], with a harmonic mean of 12.2. Their density-of-states mass, with all bands and valleys, is 15.9 mₑ. Two bands meet at the edge, to within 5 meV.", "HSE06 puts the valence top near k = (0, 0.33, 0), so the holes' masses may differ from these.", "The remaining notes are on the crystal's structure and ground state.", "Its volume ends 5% smaller than in the measured structure from which it began. The calculation leaves out thermal and zero-point expansion."], "on_the_method": {"known_error": "We have no test on crystals of molecules or on bands as narrow as its electrons' and holes', whose masses depend strongly on the functional, and whose real carriers often hop as small polarons."}}, "run_times": {"this_property": ["r²SCAN+rVV10 single point with band energies, 6 runs (66 atoms, 18 k-points): from 14 s (bands at 2 k-points) to 3.2 min (bands at 320 k-points) on 16 vCPUs (Intel Xeon), summing to 9.0 min.", "BoltzTraP2, band interpolation and Boltzmann transport (66 atoms, 10 bands, 373 irreducible k-points): 4 s on 4 vCPUs (Intel Xeon).", "Together these used 2.4 vCPU-hours."]}}